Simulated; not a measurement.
{"material": "amorphous SiO₂/largely crystalline HfO₂ with an oxide layer of 50% Ga and 50% Nb", "family": "dipole layers between amorphous silica and largely crystalline hafnia", "design": {"dopant": "Ga", "codopant": "Nb", "share": 50}, "added_cations_1e14_per_cm2": {"Ga": 3.63, "Nb": 3.63}, "method": "Learned potentials made this structure. NEP89 quenched the two films, and PET-MAD relaxed them, and then, with every mass set to 25 u, melted the middle of the stack at 5000 K, held it at 3200 K for 4.5 ps, cooled it to 1400 K in 9 ps and then to 100 K, and relaxed it. r²SCAN at 500 eV (PAW, Γ point, dipole correction) then relaxed it for up to 12 steps, towards 0.12 eV/Å. Atoms tagged 0 stayed where the potentials put them, and those tagged 2 moved as one body. The undoped stacks' and crystalline oxides' values were calculated beforehand in the DFT code, with the same PAW files. A threshold shift is the vacuum step of a blank, which is the same stack with a layer of HfO₂, less this stack's.", "check_against_measurements": "This method missed its check: for six elements, differences between mean shifts were 0.32 V off, where 0.25 was allowed and predicting no change gives 0.44. That supports a large change's direction, and not its size. The other quantities are unchecked. No measured shift was compared for Ga. No measured shift was compared for Nb.", "limits": "There is no silicon channel, gate metal or fixed charge, and the layer was put at the interface by hand. The potentials have no explicit long-range electrostatics. PET-MAD's energies favour large dipoles more than r²SCAN's do, so it probably exaggerates differences between layers. The slab's free faces can set its gap. The melt's height is fixed by an assumed volume for each oxide, which the added thickness mostly repeats.", "note": "This is one small glass. Its step scatters from glass to glass by 0.6 to 1.2 V, depending on the layer, so only the mean of many is a prediction. A state's shares are as the DFT code divides it among the atoms, and another division would give other shares.", "zero_of_the_shifts": "The blank only adds HfO₂ to HfO₂, which should shift nothing, yet its vacuum step lies 0.26 ± 0.05 V from that of the stack with no layer, for an unknown cause. So the zero of these shifts is unsure by about that much, and those from the blank were mostly more negative than the measured ones. This layer's mean shift is negative from the blank and positive from the stack with no layer, so the calculation doesn't show which way it moves a threshold.", "threshold_shift_of_all_cells_V": {"mean": -0.053, "standard_error": 0.07, "cells": 127, "mean_from_the_stack_with_no_layer": 0.209}, "r2SCAN": {"vacuum_step_hafnia_less_silica_eV": -2.285, "slab_gap_eV": 3.382, "highest_filled_state_shares": {"O": 0.96, "Si": 0.03, "Hf": 0.0, "Ga": 0.0, "Nb": 0.0}, "lowest_empty_state_shares": {"O": 0.36, "Si": 0.01, "Hf": 0.07, "Ga": 0.01, "Nb": 0.56}, "threshold_shift_V": 0.595, "largest_force_left_eV_per_angstrom": 0.103, "dopants": {"Ga": {"effective_coordination_number": 4.49, "oxygen_bond_angstrom": 1.884, "share_of_its_oxygens_on_Si": 0.26, "share_of_its_oxygens_on_Hf": 0.53}, "Nb": {"effective_coordination_number": 4.0, "oxygen_bond_angstrom": 1.871, "share_of_its_oxygens_on_Si": 0.31, "share_of_its_oxygens_on_Hf": 0.44}}, "Si_O_Si_bridges": 42, "oxygens_on_one_Si": 13, "O_O_bonds": 0}, "structure_from_the_learned_potentials": {"cell_angstrom": [10.5, 10.5, 29.0], "elements": "O O O O O O O O O Si O O Si Si O Si Si Si O O O O O O O Si O O O O O Si O O O O O O O O O O Si Si Si O Si O O O Si O O O Si Si O O Si Si Si O Si O Si Si O O Si O Si Si O Hf O O O O O O O Hf Hf O O O Hf Hf O Hf O O O Hf Hf O Hf O O O Hf O O O O O O Hf O O O O Hf O O Hf O Hf Hf O O O O Hf O Hf O O O O O Hf O Hf Hf O Hf Hf O Hf O Hf O O Ga O O Nb O O O O O O O O O Nb O Ga O O Ga O Ga Nb Nb O", "tags": "100100010010101110101101110110001101111000110010000000101110111110110000222121121221112121122211111112121211212221111122122112111222221221222122111111111111111111111111", "positions_angstrom": [[0.596, 1.395, 9.936], [7.977, 2.748, 6.796], [0.426, 9.484, 7.378], [8.486, 9.459, 14.055], [2.584, 2.646, 5.668], [4.185, 0.449, 6.13], [9.515, 9.741, 5.192], [1.846, 5.4, 9.934], [2.039, 4.202, 7.695], [7.746, 1.691, 7.991], [3.374, 0.189, 12.241], [6.371, 1.012, 7.535], [2.071, 0.882, 9.373], [0.568, 9.525, 5.752], [2.196, 3.446, 14.973], [5.448, 5.779, 9.474], [1.784, 4.622, 11.394], [9.56, 9.828, 8.166], [6.68, 10.112, 10.098], [1.297, 8.131, 5.254], [8.696, 5.975, 10.09], [4.443, 9.072, 10.482], [8.597, 4.931, 5.554], [9.798, 7.432, 11.997], [7.432, 2.074, 9.55], [3.214, 2.192, 14.728], [0.085, 3.268, 6.166], [6.368, 1.009, 14.638], [6.075, 7.324, 9.417], [8.351, 9.051, 7.41], [9.152, 0.88, 7.996], [5.559, 10.349, 6.788], [5.132, 6.091, 13.659], [8.192, 5.495, 12.561], [2.138, 6.81, 7.43], [3.387, 1.481, 10.037], [9.672, 9.511, 9.727], [5.332, 1.904, 11.35], [2.392, 3.098, 11.555], [9.245, 4.48, 8.138], [2.243, 1.184, 7.821], [7.773, 6.522, 7.506], [9.447, 5.958, 11.54], [9.082, 3.69, 16.42], [9.147, 3.828, 6.63], [1.614, 5.299, 5.372], [3.579, 1.818, 11.645], [8.038, 7.598, 5.169], [1.598, 0.23, 5.419], [6.657, 4.666, 8.765], [1.607, 3.85, 6.176], [4.051, 5.562, 8.688], [10.165, 6.702, 6.534], [6.602, 9.758, 5.648], [6.767, 1.149, 10.705], [1.216, 6.734, 6.095], [1.766, 9.854, 9.957], [8.701, 4.795, 15.218], [5.682, 8.927, 9.492], [2.69, 1.112, 6.251], [4.149, 6.253, 12.36], [0.18, 4.881, 11.734], [0.299, 10.378, 10.549], [2.748, 5.456, 12.413], [4.174, 9.292, 12.046], [8.066, 5.465, 8.686], [5.047, 5.682, 11.078], [10.421, 10.377, 12.072], [8.619, 6.443, 6.133], [5.19, 9.317, 8.019], [2.451, 5.576, 8.443], [8.099, 9.102, 5.799], [5.593, 3.933, 22.014], [4.123, 7.434, 23.401], [2.827, 2.187, 23.776], [4.233, 5.726, 19.891], [5.27, 9.183, 23.827], [6.868, 5.589, 20.093], [1.427, 3.929, 18.302], [8.122, 3.935, 21.824], [4.211, 2.35, 19.817], [6.709, 5.683, 22.305], [1.458, 2.186, 22.301], [1.705, 2.175, 20.166], [1.774, 7.353, 18.273], [4.712, 0.471, 18.233], [1.46, 9.185, 22.299], [0.337, 5.862, 18.561], [0.021, 2.183, 23.828], [3.176, 0.469, 19.639], [3.628, 7.815, 12.442], [2.828, 9.188, 23.774], [2.826, 5.689, 23.775], [4.123, 0.433, 23.404], [8.167, 3.949, 19.636], [7.135, 0.467, 18.221], [2.964, 3.97, 19.683], [2.334, 0.85, 14.857], [4.38, 9.065, 19.727], [10.373, 2.726, 16.573], [5.873, 9.239, 18.272], [2.873, 7.435, 21.817], [1.776, 9.233, 20.082], [5.268, 5.683, 23.827], [6.98, 7.273, 14.692], [8.077, 5.686, 23.78], [9.428, 2.378, 19.53], [0.563, 1.948, 18.327], [0.343, 3.936, 22.015], [0.712, 5.608, 16.537], [0.344, 7.436, 22.014], [0.021, 9.185, 23.827], [9.374, 7.435, 23.407], [4.333, 2.35, 15.889], [10.087, 0.06, 18.814], [5.566, 5.685, 18.363], [7.284, 9.174, 20.072], [4.924, 7.202, 15.567], [4.122, 3.933, 23.405], [8.123, 0.435, 21.822], [6.919, 7.327, 18.25], [8.079, 2.187, 23.782], [8.124, 7.434, 21.822], [6.017, 3.326, 16.101], [0.871, 9.314, 16.666], [6.71, 2.185, 22.307], [9.813, 7.728, 18.708], [7.015, 2.158, 20.231], [0.941, 8.704, 13.968], [2.872, 0.435, 21.818], [5.595, 0.435, 22.014], [9.375, 0.434, 23.405], [0.344, 0.435, 22.01], [1.458, 5.687, 22.301], [3.135, 7.458, 19.683], [5.269, 2.184, 23.831], [6.711, 9.185, 22.304], [8.394, 0.544, 19.718], [5.597, 7.434, 22.013], [9.373, 3.934, 23.408], [8.078, 9.187, 23.779], [8.203, 7.258, 19.751], [2.87, 3.935, 21.82], [0.02, 5.685, 23.829], [5.75, 1.888, 18.856], [9.409, 5.554, 20.041], [3.581, 8.662, 15.231], [7.279, 5.523, 14.148], [3.273, 6.009, 15.582], [5.576, 9.383, 12.979], [4.036, 2.306, 13.302], [7.836, 2.663, 16.338], [3.789, 4.494, 17.746], [2.064, 0.713, 18.05], [5.955, 5.361, 16.221], [6.033, 9.095, 16.157], [7.518, 1.285, 12.126], [2.308, 4.714, 16.37], [6.395, 3.708, 14.086], [9.908, 8.921, 12.985], [9.021, 4.591, 17.822], [6.321, 3.637, 18.249], [0.675, 9.039, 18.475], [1.674, 5.68, 20.183], [6.166, 2.119, 13.123], [1.942, 9.518, 15.218], [6.727, 9.71, 14.448], [4.54, 7.371, 17.678]]}, "structure_after_r2SCAN": {"cell_angstrom": [10.5, 10.5, 29.0], "elements": "O O O O O O O O O Si O O Si Si O Si Si Si O O O O O O O Si O O O O O Si O O O O O O O O O O Si Si Si O Si O O O Si O O O Si Si O O Si Si Si O Si O Si Si O O Si O Si Si O Hf O O O O O O O Hf Hf O O O Hf Hf O Hf O O O Hf Hf O Hf O O O Hf O O O O O O Hf O O O O Hf O O Hf O Hf Hf O O O O Hf O Hf O O O O O Hf O Hf Hf O Hf Hf O Hf O Hf O O Ga O O Nb O O O O O O O O O Nb O Ga O O Ga O Ga Nb Nb O", "tags": "100100010010101110101101110110001101111000110010000000101110111110110000222121121221112121122211111112121211212221111122122112111222221221222122111111111111111111111111", "positions_angstrom": [[0.666, 1.282, 9.99], [7.977, 2.748, 6.796], [0.426, 9.484, 7.378], [8.529, 9.251, 14.014], [2.584, 2.646, 5.668], [4.185, 0.449, 6.13], [9.515, 9.741, 5.192], [1.87, 5.346, 9.944], [2.039, 4.202, 7.695], [7.746, 1.691, 7.991], [3.422, 0.027, 12.239], [6.371, 1.012, 7.535], [2.112, 0.773, 9.354], [0.568, 9.525, 5.752], [2.199, 3.195, 14.956], [5.458, 5.746, 9.454], [1.826, 4.483, 11.36], [9.56, 9.828, 8.166], [6.721, 10.047, 10.065], [1.297, 8.131, 5.254], [8.698, 5.906, 10.112], [4.498, 8.955, 10.486], [8.597, 4.931, 5.554], [9.869, 7.226, 12.031], [7.435, 2.052, 9.555], [3.236, 1.957, 14.717], [0.085, 3.268, 6.166], [6.404, 0.772, 14.608], [6.109, 7.277, 9.386], [8.351, 9.051, 7.41], [9.152, 0.88, 7.996], [5.559, 10.349, 6.788], [5.15, 5.906, 13.645], [8.236, 5.282, 12.558], [2.138, 6.81, 7.43], [3.452, 1.304, 10.03], [9.675, 9.473, 9.722], [5.371, 1.776, 11.357], [2.468, 2.967, 11.513], [9.245, 4.48, 8.138], [2.243, 1.184, 7.821], [7.773, 6.522, 7.506], [9.486, 5.777, 11.532], [9.096, 3.424, 16.396], [9.147, 3.828, 6.63], [1.614, 5.299, 5.372], [3.629, 1.664, 11.632], [8.038, 7.598, 5.169], [1.598, 0.23, 5.419], [6.657, 4.666, 8.765], [1.607, 3.85, 6.176], [4.051, 5.562, 8.688], [10.165, 6.702, 6.534], [6.602, 9.758, 5.648], [6.81, 1.071, 10.682], [1.216, 6.734, 6.095], [1.802, 9.722, 9.868], [8.71, 4.549, 15.219], [5.716, 8.873, 9.466], [2.69, 1.112, 6.251], [4.168, 6.112, 12.345], [0.209, 4.688, 11.694], [0.368, 10.244, 10.538], [2.778, 5.3, 12.406], [4.222, 9.134, 12.046], [8.066, 5.465, 8.686], [5.078, 5.616, 11.057], [10.571, 10.174, 12.083], [8.619, 6.443, 6.133], [5.19, 9.317, 8.019], [2.451, 5.576, 8.443], [8.099, 9.102, 5.799], [5.627, 3.645, 21.996], [4.158, 7.145, 23.383], [2.862, 1.898, 23.758], [4.265, 5.443, 19.889], [5.304, 8.895, 23.808], [6.895, 5.308, 20.074], [1.453, 3.642, 18.288], [8.157, 3.646, 21.806], [4.234, 2.076, 19.803], [6.744, 5.395, 22.286], [1.493, 1.898, 22.283], [1.722, 1.885, 20.148], [1.796, 7.05, 18.255], [4.737, 0.199, 18.226], [1.494, 8.897, 22.281], [0.356, 5.569, 18.554], [0.055, 1.895, 23.81], [3.192, 0.195, 19.614], [3.642, 7.669, 12.435], [2.863, 8.9, 23.756], [2.861, 5.401, 23.757], [4.157, 0.145, 23.386], [8.185, 3.667, 19.612], [7.161, 0.184, 18.206], [2.996, 3.692, 19.661], [2.372, 0.608, 14.855], [4.393, 8.799, 19.721], [10.379, 2.452, 16.56], [5.894, 8.963, 18.266], [2.907, 7.147, 21.798], [1.792, 8.947, 20.057], [5.302, 5.394, 23.808], [7.004, 7.057, 14.681], [8.112, 5.398, 23.762], [9.438, 2.094, 19.5], [0.579, 1.677, 18.311], [0.377, 3.648, 21.996], [0.725, 5.311, 16.529], [0.378, 7.147, 21.995], [0.056, 8.897, 23.808], [9.408, 7.146, 23.388], [4.351, 2.126, 15.883], [10.11, -0.221, 18.817], [5.586, 5.422, 18.348], [7.314, 8.892, 20.058], [4.942, 6.958, 15.554], [4.156, 3.644, 23.386], [8.158, 0.147, 21.804], [6.946, 7.049, 18.231], [8.114, 1.899, 23.763], [8.159, 7.146, 21.804], [6.041, 3.097, 16.07], [0.882, 9.044, 16.672], [6.745, 1.897, 22.288], [9.838, 7.441, 18.71], [7.03, 1.875, 20.214], [0.991, 8.462, 13.98], [2.907, 0.147, 21.8], [5.629, 0.147, 21.996], [9.41, 0.145, 23.387], [0.379, 0.147, 21.992], [1.493, 5.398, 22.282], [3.171, 7.173, 19.648], [5.304, 1.896, 23.813], [6.745, 8.896, 22.286], [8.414, 0.261, 19.699], [5.631, 7.146, 21.995], [9.407, 3.646, 23.39], [8.113, 8.899, 23.761], [8.225, 6.975, 19.73], [2.905, 3.647, 21.802], [0.055, 5.397, 23.811], [5.771, 1.619, 18.826], [9.429, 5.267, 20.026], [3.593, 8.418, 15.282], [7.314, 5.31, 14.132], [3.307, 5.748, 15.577], [5.618, 9.17, 12.991], [4.059, 2.12, 13.304], [7.842, 2.404, 16.316], [3.801, 4.234, 17.744], [2.092, 0.449, 18.024], [5.972, 5.128, 16.225], [6.07, 8.85, 16.166], [7.58, 1.168, 12.098], [2.334, 4.451, 16.355], [6.393, 3.516, 14.082], [9.981, 8.737, 12.968], [9.031, 4.31, 17.809], [6.34, 3.364, 18.231], [0.68, 8.752, 18.466], [1.702, 5.389, 20.165], [6.216, 1.909, 13.122], [1.963, 9.284, 15.234], [6.779, 9.467, 14.453], [4.551, 7.111, 17.705]]}, "run_times": ["melt and quench of 2 cells with the learned potential PET-MAD, 64 runs (168 atoms): 3,096 to 5,842 s each on 4 vCPUs (AMD EPYC, Intel Xeon).", "r²SCAN relaxation, 127 runs (168 atoms): 116 to 860 s each on 16 vCPUs (AMD EPYC, Intel Xeon).", "HSE06 single point, 4 runs (168 atoms): 423 to 811 s each on 16 vCPUs (AMD EPYC, Intel Xeon)."]}